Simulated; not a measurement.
{"formula": "Na2ThPa2Te6", "space_group": "C2/m", "property": "orbital make-up of the electronic states", "method": {"name": "r²SCAN+rVV10, with Löwdin's projections of the states", "program": "our DFT code", "known_error": "In our tests on 61 crystals, our DFT code and VASP agreed within 0.05 eV on a centre and 1 point on a share nine times in ten, but another choice of orbitals often changes a share by 10 to 60% of itself, and typically moves a centre by 0.1 eV, or by 0.3 for an early metal's d and 0.7 for a metal's p."}, "notes": ["Our DFT code projects the states on free atoms' orbitals, made orthogonal by Löwdin's method, and our own script averages over energy, so counts and shares are approximate.", "A shell's centre is the mean energy of the middle 80% of its filled states, over all its element's atoms, and its marks are the means around their 10% and 90% points. Its count includes its share of the bonds, so a formally empty shell has one too.", "Energies are from the Fermi level, and states are counted down to −12 eV, or −17 for Th 6d, Pa 6d, Te 5s and Te 5p. A shell may have gaps between its marks, so its centre is a mean and needn't be a level. Weight in a distant band can pull a mark far out, and the centre too.", "In reality the 5f states of Pa are much changed by spin–orbit coupling and by correlation, which are left out, so their figures are only a rough guide.", "Densities of states are of both spins, and are converged to about 5%, except beside narrow peaks and in dips. Those at the Fermi level are averaged over about 0.1 eV, so beside a steep edge they take in its tail.", "The rest of the states lies in shells that aren't named, such as most elements' outer s, or in no orbital, as between the atoms. Most metals' empty p shells aren't projected on, so their neighbours' counts and shares take in part of that weight.", "The d shells of Th and Pa are wide enough to take in part of the neighbours' states, so their weight in the filled states and at the Fermi level can be too high.", "The f shell of Th is empty in the free atom, so its count is mixed in from other states, and its weight in the filled states and at the Fermi level depends much on the projection.", "These states are calculated without spin–orbit coupling, which would split Te 5p, Th 5f and Th 6d.", "The remaining notes are on the crystal's structure and ground state.", "Few compounds of Pa have been made, so a missing competing phase is likelier than usual.", "A partly filled 5f shell has several states in r²SCAN, and a calculation can end in one that is up to 0.1 eV per atom above the lowest, with another gap and another ranking of the magnetic orders. In our tests, r²SCAN's volumes for metals with moments on uranium, plutonium or americium ran from 6% too small to 15% too large.", "The ground state's moments on protactinium are the spins alone, without the orbital moments that spin–orbit coupling brings. The real moments on protactinium, and their order, may be quite different, and in many such metals they vanish.", "DFT can miss strong correlation in the 5f bands of protactinium, so the real states at the Fermi level may be quite different.", "r²SCAN+rVV10 can give a metal moments that are too large, or that the real one lacks, and can choose the wrong order."], "caution": "The crystal's structure or ground state is in some doubt; see the notes after the results.", "values": {"filled_shells": {"Th 6d": {"electrons_per_atom": 2.6, "centre_eV": null, "lower_mark_eV": null, "upper_mark_eV": -0.5}, "Th 5f": {"electrons_per_atom": 0.5, "centre_eV": -2.51, "lower_mark_eV": -5.0, "upper_mark_eV": -0.8}, "Pa 6d": {"electrons_per_atom": 2.5, "centre_eV": null, "lower_mark_eV": null, "upper_mark_eV": -1.1}, "Pa 5f": {"electrons_per_atom": 1.9, "centre_eV": -0.8, "lower_mark_eV": -3.0, "upper_mark_eV": -0.1}, "Te 5s": {"electrons_per_atom": 1.7, "centre_eV": -11.55, "lower_mark_eV": -11.9, "upper_mark_eV": -10.4}, "Te 5p": {"electrons_per_atom": 4.5, "centre_eV": -3.18, "lower_mark_eV": -4.4, "upper_mark_eV": -2.2}}, "states_at_the_fermi_level_per_eV_per_atom": 0.6, "mean_states_per_eV_per_atom_in_ranges_from_the_fermi_level": {"−1.5 to 0 eV": 0.24, "−0.3 to 0 eV": 0.66, "0 to 0.3 eV": 0.72, "0 to 1.5 eV": 1.67}, "shares_at_the_fermi_level_percent": {"Pa 5f": 61, "Pa 6d": 15, "Th 6d": 9, "Te 5p": 7, "Th 5f": 5, "the rest": 3}, "states_at_the_fermi_level_per_eV_per_atom_of_its_element": {"Th 6d": 0.61, "Th 5f": 0.3, "Pa 6d": 0.49, "Pa 5f": 2.01, "Te 5s": 0.005, "Te 5p": 0.074}}, "structure": {"cell": {"a": 7.674, "b": 13.046, "c": 7.929, "beta": 107.98}, "sites": [["Na", "4g", 0, 0.1658, 0], ["Th", "2c", 0, 0, 0.5], ["Pa", "4h", 0, 0.3345, 0.5], ["Te", "4i", 0.2558, 0, 0.2533], ["Te", "8j", 0.2511, 0.1665, 0.7452]], "relaxed_in": "r²SCAN+rVV10", "starting_structure": "a calculated one from the Alexandria database"}, "ground_state": {"method": "r²SCAN+rVV10", "program": "our DFT code", "energy_above_hull_meV_per_atom": 62, "magnetic_order": "antiferromagnetic"}, "notes_on_the_results": {"notes": ["Part of Th 6d lies far down, among the s bands, which pull its lower mark down to −9.4 eV, and can pull its centre too, which comes out at −3.52 eV, so neither is given as a value.", "Part of Pa 6d lies far down, among the s bands, which pull its lower mark down to −10.6 eV, and can pull its centre too, which comes out at −3.95 eV, so neither is given as a value.", "Within 1.5 eV of the Fermi level the density of states, per eV and atom and averaged over about 0.1 eV, is highest (4.66) at the upper end of that range. Unaveraged, it is under 0.002, as in a gap or a very light band, from about −1.78 to −0.48 eV.", "The remaining notes are on the crystal's structure and ground state.", "Spin–orbit coupling takes the ground state's density of states at the Fermi level from 0.60 to 0.77 per eV per atom. So large a change may come from a sharp peak, and is then unreliable."]}, "run_times": {"this_property": ["Our DFT code, r²SCAN+rVV10 single point with density of states (22 atoms, 108 k-points, 500-point k-mesh for the density of states, spin-polarised): 4.7 min on 16 vCPUs (AMD EPYC)."]}}